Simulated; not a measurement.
{"formula": "Cs2RbAg3Sb2", "space_group": "R-3m", "property": "refractive index and optical absorption", "method": {"name": "r²SCAN+rVV10 by independent particles, moved to HSE06's gap, without excitons, local fields, phonons or spin–orbit coupling", "program": "dft", "known_error": "In our tests on 54 crystals with direct gaps over 1.2 eV, it missed the refractive index measured below the gap by 3% on average, while Abbe numbers were about a quarter too high, and absorption near the edge was often only half the measured."}, "notes": ["If p, d or f levels of Sb form a band edge, spin–orbit coupling mixes them, which can brighten a weak or forbidden transition, though not one that parity forbids, and can shrink the spread between polarisations.", "The onsets share the error of HSE06's gap. In our tests on 80 compounds of Cu or Ag, HSE06 missed the measured gap by 0.35 eV on average, and was usually too narrow.", "Coordinates of k are in the reciprocal axes of the conventional cell.", "The remaining notes are on the crystal's structure and ground state.", "The gap in r²SCAN+rVV10 is typically 20 to 30% too narrow, by our tests."], "caution": "Some of these results are doubtful; see the notes after them.", "structure": {"cell": {"a": 6.561, "c": 22.902}, "sites": [["Cs", "6c", 0, 0, 0.4143], ["Rb", "3a", 0, 0, 0], ["Ag", "9d", 0.5, 0, 0.5], ["Sb", "6c", 0, 0, 0.2509]], "relaxed_in": "r²SCAN+rVV10", "starting_structure": "a calculated one from the Open Quantum Materials Database"}, "values": {"refractive_index_at_long_wavelengths": 2.71, "electronic_permittivity": 7.35, "refractive_index_at_589_nm": 3.46, "refractive_index_at_589_nm_by_polarisation": {"across c": 3.42, "along c": 3.53}, "birefringence_at_long_wavelengths": 0.071, "birefringence_at_589_nm": 0.107, "abbe_number": null, "onset_of_direct_absorption_at_1_per_μm_eV": 2.24, "onset_above_band_gap_eV": 0.42, "onset_of_direct_absorption_at_10_per_μm_eV": 2.36, "direct_absorption_at_589_nm_per_μm": 0.83, "efficiency_of_an_ideal_solar_cell_0.5_μm_thick_by_direct_absorption_percent": 16.3}, "ground_state": {"method": "r²SCAN+rVV10", "program": "dft", "energy_above_hull_meV_per_atom": 33, "magnetic_order": "none"}, "notes_on_the_results": {"notes": ["Every transition is moved up by 0.28 eV, which makes the least direct gap 2.04 eV, as in HSE06. The band gap in HSE06 is 1.82 eV, and without phonons nothing is absorbed between the two.", "The transition across r²SCAN+rVV10's least direct gap, at the zone-boundary point k = (0, 0.5, 1), is weak: its Kane energy 2|p|²/m is 0.61 eV, as a mean over polarisations (0.78 across c and 0.27 along c). The first transition at that point whose mean Kane energy is 1 eV or more lies 0.56 eV higher.", "Some polarisation reaches 1 per μm at 2.09 eV, and at 2.32 eV all of them do, a spread of 0.22 eV. By axis, it is first reached at 2.09 eV across c and 2.32 eV along c.", "Up to 9 eV, the mean ε₂, smoothed by 0.1 eV, has peaks of 12 at 2.8 eV and 12 at 3.6 eV.", "Light of 589 nm lies above the direct gap, so the index there is the real part of a complex one, which we haven't tested and which can change fast with the wavelength. The mean index rises by 0.7824 from 656 to 486 nm, for an Abbe number of 3.2, which doesn't count, since the crystal absorbs at or near those wavelengths.", "Sunlight (AM1.5G) offers 19.2 mA/cm² above the band gap of 1.82 eV, of which a film 500 nm thick on a mirror, with no reflection at its front, absorbs 11.8 by direct transitions. With only the radiative loss of a perfect absorber with that gap, a film's efficiency would be 16.3%."]}, "run_times": {"this_property": ["HSE06 single point with band energies (8 atoms, 36 k-points, bands at 3 k-points): 31 s on 16 vCPUs (Intel Xeon).", "r²SCAN+rVV10 single point with independent-particle optics (8 atoms, 108 k-points, 106 bands, k·p interpolation between the k-points): 77 s on 4 vCPUs (Intel Xeon).", "r²SCAN+rVV10 single point with independent-particle optics (8 atoms, 108 k-points, 1 k-point for the optics, 17 empty bands): 49 s on 4 vCPUs (Intel Xeon).", "Together these used 17 vCPU-minutes."]}}